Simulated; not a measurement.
{"formula": "Sc4GaGeO", "space_group": "Cmcm", "property": "a calculation that gave no result", "of": {"calculation": "magnetocrystalline anisotropy", "settings": {"functional": "r2SCAN", "self-consistent": false}}, "method": {"name": "magnetocrystalline anisotropy, for the crystal as relaxed in r²SCAN", "program": "dft"}, "caution": "The crystal's structure or ground state is in some doubt; see the notes after the results.", "structure": {"cell": {"a": 5.904, "b": 14.685, "c": 5.904}, "sites": [["Sc", "4c", 0, 0.0793, 0.25], ["Sc", "4c", 0, 0.4204, 0.25], ["Sc", "8d", 0.25, 0.25, 0], ["Ga", "4c", 0, 0.6116, 0.25], ["Ge", "4c", 0, 0.8879, 0.25], ["O", "4c", 0, 0.2522, 0.25]], "relaxed_in": "r²SCAN", "starting_structure": "a calculated one from the Alexandria database"}, "ground_state": {"method": "r²SCAN", "program": "dft", "energy_above_hull_meV_per_atom": 74, "magnetic_order": "ferromagnetic"}, "notes_on_the_results": {"notes": ["The anisotropy is not settled, since the spins' response to spin–orbit coupling could not be solved.", "The remaining notes are on the crystal's structure and ground state.", "DFT often gives a metal weak moments that the real one lacks, so this one's may not be real."]}, "run_times": {"this_calculation": ["r²SCAN single point with force-theorem magnetic anisotropy, stopped by an error (14 atoms, 300 k-points, spin-polarised): 65 s on 16 vCPUs (AMD EPYC)."]}}